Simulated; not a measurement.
{"formula": "Sr2Y2Cu2O7", "space_group": "Ima2", "property": "band gap", "method": {"name": "HSE06, without phonons or spin–orbit coupling", "program": "dft", "known_error": "In our tests on nine magnetic oxides of copper, HSE06's gap was always wider than the measured one, by 1.4 eV on average."}, "notes": ["Excitations within a partly filled d shell can absorb light far below this gap.", "Coordinates of k are in the reciprocal axes of the conventional cell.", "The remaining notes are on the crystal's structure and ground state.", "r²SCAN can choose the wrong magnetic order, or give one to a crystal that really has none."], "structure": {"cell": {"a": 24.496, "b": 5.368, "c": 5.345}, "sites": [["Sr", "8c", 0.1408, 0.0072, 0], ["Y", "4a", 0, 0, 0.0061], ["Y", "4b", 0.25, 0.5367, 0.9585], ["Cu", "8c", 0.0678, 0.5, 0.0057], ["O", "4b", 0.25, 0.558, 0.5398], ["O", "8c", 0.0584, 0.2498, 0.2559], ["O", "8c", 0.0604, 0.7503, 0.2556], ["O", "8c", 0.1643, 0.0229, 0.5183]], "relaxed_in": "r²SCAN", "starting_structure": "a calculated one from the Alexandria database"}, "values": {"band_gap_eV": 2.88, "gap_type": "indirect", "valence_top_at": "zone-boundary point k = (0.5, 0.5, 0)", "conduction_bottom_at": "zone-boundary point k = (0, 0.5, 0.5)", "least_direct_gap_eV": 3.41, "least_direct_gap_at": "zone-boundary point k = (0, 0.5, 0.5)", "sizes_of_the_largest_moments_within_atomic_spheres_μB": {"Cu": 0.68}}, "ground_state": {"method": "r²SCAN", "program": "dft", "energy_above_hull_meV_per_atom": 75, "band_gap_eV": 0.5, "magnetic_order": "antiferromagnetic"}, "run_times": {"this_property": ["HSE06 single point with band energies (26 atoms, 25 k-points, bands at 5 k-points, spin-polarised): 3.2 min on 16 vCPUs (Intel Xeon)."]}}